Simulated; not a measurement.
{"formula": "BaSrAg2", "space_group": "Amm2", "property": "plasma frequency and Fermi velocity", "method": {"name": "r²SCAN", "program": "The DFT code and BoltzTraP2 26.3.1", "known_error": "In our tests on 28 metals, its plasma frequencies missed the measured ones by 13% in the median and were mostly too high, most of all in the magnets Fe and FeSn, at 1.7 and 2.6 times the measured."}, "notes": ["BoltzTraP2 interpolated the bands from 268 irreducible k-points. The sums over the Fermi surface are at 300 K, without spin–orbit coupling. The plasma frequency is Drude's, unscreened. All electrons are taken to have one mean free path λ, which isn't calculated. Correlations that make electrons heavier are left out."], "values": {"plasma_frequency_eV": 3.66, "rms_fermi_velocity_1e5_m_per_s": 5.04, "resistivity_times_mean_free_path_1e-16_ohm_m2": 19.9, "lowest_plasma_frequency_eV": 2.99, "highest_plasma_frequency_eV": 4.23, "resistivity_times_mean_free_path_along_best_axis_1e-16_ohm_m2": 16.0, "resistivity_times_mean_free_path_along_worst_axis_1e-16_ohm_m2": 28.1}, "structure": {"cell": {"a": 4.864, "b": 4.571, "c": 12.269}, "sites": [["Ba", "2a", 0, 0, 0], ["Sr", "2b", 0.5, 0, 0.2774], ["Ag", "2a", 0, 0, 0.7111], ["Ag", "2b", 0.5, 0, 0.5787]], "relaxed_in": "r²SCAN", "starting_structure": "a calculated one from the Alexandria database"}, "ground_state": {"method": "r²SCAN", "program": "dft", "energy_above_hull_meV_per_atom": 8, "magnetic_order": "none"}, "notes_on_the_results": {"notes": ["The plasma frequency is 4.23 eV along a, 3.67 along b and 2.99 along c, with a root mean square of 3.66. On their own k-mesh, these sums have 0.69 states per eV and atom at the Fermi level.", "The resistivity times λ is 16.0 × 10⁻¹⁶ Ω m² along a, 19.0 along b and 28.1 along c, with a harmonic mean of 19.9."]}, "run_times": {"this_property": ["r²SCAN single point with band energies, 3 runs (4 atoms, 320 k-points): from 18 s (bands at 112 k-points) to 20 s (bands at 320 k-points) on 4 vCPUs (AMD EPYC), summing to 56 s.", "BoltzTraP2, band interpolation and Boltzmann transport, 2 runs (4 atoms, 3 bands): 4 s (112 irreducible k-points) and 5 s (268 irreducible k-points) on 4 vCPUs (Intel Xeon).", "Together these used 4.3 vCPU-minutes."]}}